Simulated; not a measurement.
{"series": "Permittivity and gap: perovskite CaTiO₃ with 4 Sr for Ca in 8 formula units, made neutral, with its cations in a quasi-random order, stress-free", "what_changes": "what makes it neutral", "about": "These values are gathered from the members' own records, and the series may have further members that aren't given here. A pair of members is compared in the methods that have both. The methods disagree on it if two put it in opposite orders, each by more than any stated margin, and it's otherwise too close to tell if one is within that margin. Signs are counted likewise. A percentage is null where the mean size is within the margin. Agreement between methods doesn't show that they're right.", "quantities": [{"quantity": "1000 over the mean static permittivity", "methods_and_checks": ["DFT in VASP at 0 K, in small ordered cells, from structures that the learned potential PET-MAD proposed. Each functional has its own relaxations. A ferroelectric cell's permittivity is that of one frozen domain. So a dopant or strain that makes it more polar can lower it here, and yet raise it at room temperature, by bringing the Curie point nearer. No such permittivity has a check against measurements. Of the checks against measurements that bear on such cells, r²SCAN+rVV10 passed 2 and missed 3, as the members' records say. It missed the check of changes with doping and alloying. A doped cell is one arrangement in one shape of cell, either of which can decide the sign of a change. Undoped CaTiO₃'s permittivity in r²SCAN+rVV10 is about 290 to 590 along its axes, against a measured 170 at room temperature (quoted by Železný and others)."], "members": [{"member": "4 Hf for Ti", "note": "As the cell repeats, its added Sr and Hf atoms form an endless network of sites under 4 Å apart. Its own record lists a doubt."}, {"member": "4 Zr for Ti", "note": "As the cell repeats, its added Sr and Zr atoms form an endless network of sites under 4 Å apart. Its own record lists a doubt."}]}, {"quantity": "the permittivity between fields of ±1 MV/cm along the most polarisable axis", "methods_and_checks": ["DFT in VASP at 0 K, in small ordered cells, from structures that the learned potential PET-MAD proposed. Each functional has its own relaxations. Of the checks against measurements that bear on such cells, r²SCAN+rVV10 passed none and missed 1, as the members' records say. A doped cell is one arrangement in one shape of cell, either of which can decide the sign of a change."], "members": [{"member": "4 Hf for Ti", "note": "As the cell repeats, its added Sr and Hf atoms form an endless network of sites under 4 Å apart. Its own record lists a doubt."}, {"member": "4 Zr for Ti", "note": "As the cell repeats, its added Sr and Zr atoms form an endless network of sites under 4 Å apart. Its own record lists a doubt."}]}, {"quantity": "the gap, in eV", "methods_and_checks": ["DFT in VASP at 0 K, in small ordered cells, from structures that the learned potential PET-MAD proposed. Each functional has its own relaxations, but for the hybrids and any G₀W₀, which are on the r²SCAN+rVV10 structures. Of the checks against measurements that bear on such cells, HSE06 passed 1 and missed none, as the members' records say. A doped cell is one arrangement in one shape of cell, either of which can decide the sign of a change."], "members": [{"member": "4 Hf for Ti", "note": "As the cell repeats, its added Sr and Hf atoms form an endless network of sites under 4 Å apart. Its own record lists a doubt.", "r²SCAN+rVV10": 3.09, "PBEsol": 2.72, "LDA": 2.69, "HSE06": 4.26, "dielectric-dependent hybrid": 4.52}, {"member": "4 Zr for Ti", "note": "As the cell repeats, its added Sr and Zr atoms form an endless network of sites under 4 Å apart. Its own record lists a doubt.", "r²SCAN+rVV10": 3.11, "PBEsol": 2.72, "LDA": 2.7, "HSE06": 4.27, "dielectric-dependent hybrid": 4.51}], "agreement": {"margin": 0.02, "all methods": {"on_each_member's_sign": {"agree": 2, "disagree": 0}, "on_each_pair's_order": {"agree": 0, "disagree": 0, "too_close_to_tell": 1}}, "PBEsol against r²SCAN+rVV10": {"on_each_member's_sign": {"agree": 2, "disagree": 0}, "on_each_pair's_order": {"agree": 0, "disagree": 0, "too_close_to_tell": 1}, "mean_difference": -0.38, "mean_absolute_difference_as_percent_of_the_mean_size": 12.3, "mean_absolute_difference_in_changes_between_members_as_percent_of_their_mean_size": 100.0}, "LDA against r²SCAN+rVV10": {"on_each_member's_sign": {"agree": 2, "disagree": 0}, "on_each_pair's_order": {"agree": 0, "disagree": 0, "too_close_to_tell": 1}, "mean_difference": -0.405, "mean_absolute_difference_as_percent_of_the_mean_size": 13.1, "mean_absolute_difference_in_changes_between_members_as_percent_of_their_mean_size": 50.0}, "HSE06 against r²SCAN+rVV10": {"on_each_member's_sign": {"agree": 2, "disagree": 0}, "on_each_pair's_order": {"agree": 0, "disagree": 0, "too_close_to_tell": 1}, "mean_difference": 1.16, "mean_absolute_difference_as_percent_of_the_mean_size": 37.6, "mean_absolute_difference_in_changes_between_members_as_percent_of_their_mean_size": 50.0}, "dielectric-dependent hybrid against r²SCAN+rVV10": {"on_each_member's_sign": {"agree": 2, "disagree": 0}, "on_each_pair's_order": {"agree": 0, "disagree": 0, "too_close_to_tell": 1}, "mean_difference": 1.41, "mean_absolute_difference_as_percent_of_the_mean_size": 45.6, "mean_absolute_difference_in_changes_between_members_as_percent_of_their_mean_size": 150.0}}}]}